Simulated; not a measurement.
{"formula": "Ba6Rh2Te", "space_group": "P-31m", "property": "relaxed structure and formation energy", "method": {"name": "r²SCAN", "program": "dft", "known_error": "On alloys and other crystals with few anions or none in our tests, it missed measured formation enthalpies by 0.05 eV per atom and volumes by 1.5% on average. Its competing phases and elements may have used any of our builds. Put on one zero, their energies agreed within 0.13 meV per atom in nine of ten, but about one magnetic run in fifty ended in another state."}, "notes": ["A learned potential took the relaxation's first steps, and DFT finished it. No distortion of lower symmetry was looked for, except any that an order of spins or orbitals brings, so the crystal may be unstable against one.", "The values with spin–orbit coupling rest on a further run, with no atom moved and the spins started along c. All the others leave it out.", "The hull is built from a list of measured and predicted phases of these elements, in the same method. Most of those were relaxed by a learned potential and then loosely by DFT, which in a few left the potential's cell as it was.", "In our tests the cohesive energies of 22 transition metals missed by 0.4 eV per atom on average, and a compound carries its elements' errors in proportion.", "The states at the Fermi level are averaged over about 0.1 eV.", "The formation energy is relative to bcc Ba, fcc Rh and trigonal Te.", "Our list of phases has no other structure of this formula, so none was compared.", "r²SCAN can give a metal moments that are too large, or that the real one lacks, and can choose the wrong order."], "values": {"formation_energy_eV_per_atom": -0.559, "energy_above_hull_meV_per_atom": 86, "cohesive_energy_eV_per_atom": 3.38, "band_gap_eV": 0.0, "states_at_fermi_level_per_eV_per_atom": 0.66, "unenhanced_sommerfeld_coefficient_mJ_per_K2_per_mol_of_atoms": 1.55, "density_g_per_cm3": 4.58, "volume_Å3_per_atom": 46.63, "magnetic_order": "ferromagnetic", "kind_of_order_is_decided_in_this_method": true, "net_moment_μB_per_formula_unit": 0.63, "formation_energy_with_spin_orbit_eV_per_atom": -0.556, "band_gap_with_spin_orbit_eV": 0.0, "dimensions_of_bonding": 3, "is_polar": false, "nearest_neighbours_Å": {"Ba–Rh": 3.08, "Ba–Te": 3.54}, "neighbours": {"Ba": "2 Rh at 3.08 Å (96° apart) and 1 Te at 3.54 Å", "Rh": "6 Ba at 3.08 Å [octahedron, angles 84 to 92°]", "Te": "6 Ba at 3.54 Å [TeBa₆ octahedron, angles 87 to 93°]"}, "lowest_mixture_of_other_formulas": [{"formula": "Ba3Rh", "space_group": "C2/m", "share_of_atoms": 0.667, "formation_energy_eV_per_atom": -0.224, "structure_is_by_analogy": true}, {"formula": "BaTe", "space_group": "Fm-3m", "share_of_atoms": 0.222, "formation_energy_eV_per_atom": -2.121, "structure_is_from": "the Materials Project"}, {"formula": "BaRh", "space_group": "R-3m", "share_of_atoms": 0.111, "formation_energy_eV_per_atom": -0.223, "structure_is_from": "Alexandria"}], "energy_above_that_mixture_meV_per_atom": 86}, "structure": {"cell": {"a": 7.909, "c": 7.745}, "sites": [["Ba", "6k", 0.3542, 0, 0.2215], ["Rh", "2c", "1/3", "2/3", 0], ["Te", "1b", 0, 0, 0.5]], "relaxed_in": "r²SCAN", "before_relaxation": {"source": "a calculated one from the Alexandria database", "space_group": "P-31m", "cell": {"a": 8.002, "c": 7.743}, "sites": [["Ba", "6k", 0.3549, 0, 0.2255], ["Rh", "2c", "1/3", "2/3", 0], ["Te", "1b", 0, 0, 0.5]]}}, "notes_on_the_results": {"notes": ["Its states at the Fermi level have no value with spin–orbit coupling, since the ground state and the further runs with it and without it don't all have the same net moment, which may or may not be the coupling's doing."]}, "run_times": {"relaxation_and_ground_state": ["The learned potential PET-MAD, first guess at the structure, which DFT may not use (9 atoms): 10 s on 4 vCPUs (AMD EPYC).", "r²SCAN single point, 5 runs (9 atoms): from 13 s (96 k-points, light settings) to 53 s (96 k-points, spin-polarised, light settings) on 4 vCPUs (AMD EPYC), summing to 2.6 min.", "r²SCAN single point, 4 runs (spin-polarised, light settings): from 15 s (18 atoms, 48 k-points) to 29 s (9 atoms, 96 k-points) on 16 vCPUs (AMD EPYC), summing to 78 s.", "r²SCAN relaxation, 3 runs (9 atoms): from 14 s (7×7×7 k-mesh, 4 steps) to 32 s (5×5×5 k-mesh, spin-polarised, 6 steps) on 16 vCPUs (AMD EPYC), summing to 77 s.", "r²SCAN single point with band energies (9 atoms, 7×7×7 k-mesh, bands at 106 k-points, spin-polarised): 37 s on 16 vCPUs (AMD EPYC).", "r²SCAN single point with density of states (9 atoms, 4×4×4 k-mesh, 8×8×8 k-mesh for the density of states, spin-polarised): 24 s on 16 vCPUs (AMD EPYC).", "r²SCAN+SOC single point with density of states (9 atoms, 4×4×4 k-mesh, 8×8×8 k-mesh for the density of states): 68 s on 16 vCPUs (AMD EPYC).", "Together these used 87 vCPU-minutes."]}}